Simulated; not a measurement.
{"formula": "Y2Fe2Rh2IrB4", "space_group": "Fmmm", "property": "Mössbauer parameters", "of": {"nucleus": "193Ir"}, "method": {"name": "r²SCAN", "program": "dft", "known_error": "These runs use the DFT code's usual PAW data, as the ground state did."}, "notes": ["The hyperfine field rests on the calculated magnetic order, leaves out its orbital and dipolar parts, which can be as large, and isn't given as a value. It has hardly been tested at this nucleus, and may be several times off.", "Spin–orbit coupling is left out, which can move the gradients at and beside Ir. In our tests it moved some heavy elements' by next to nothing, and Bi's in Bi₂Se₃ by over half.", "The gradients are those of the magnetic state, whose order, uneven filling of the orbitals or slight distortion can give a site a gradient or an asymmetry that the structure's symmetry forbids.", "The remaining notes are on the crystal's structure and ground state.", "r²SCAN puts the magnetic metals Cr, Fe and Co too low in energy beside many of their compounds, so one that has been made can seem unstable, most of all where that element is among its competing phases.", "r²SCAN can give a metal moments that are too large, or that the real one lacks, and can choose the wrong order."], "structure": {"cell": {"a": 5.294, "b": 9.668, "c": 11.393}, "sites": [["Y", "8i", 0, 0, 0.3574], ["Fe", "8e", 0.25, 0.25, 0], ["Rh", "8f", 0.25, 0.25, 0.25], ["Ir", "4a", 0, 0, 0], ["B", "16m", 0, 0.1638, 0.1264]], "relaxed_in": "r²SCAN", "starting_structure": "a calculated one from the Open Quantum Materials Database"}, "values": {"sites": {"Ir": {"isomer_shift_mm_per_s": 0.98, "quadrupole_splitting_mm_per_s": 2.55, "Vzz_1e21_V_per_m2": 16.4, "asymmetry": 0.24, "Vzz_axis": "along a", "contact_hyperfine_field_T": null}}}, "ground_state": {"method": "r²SCAN", "program": "dft", "energy_above_hull_meV_per_atom": 60, "magnetic_order": "antiferromagnetic"}, "notes_on_the_results": {"notes": ["The parameters are for atoms at rest. Velocities are for the γ ray of 73 keV. The splitting has the sign of eQVzz, for the ground level's tabulated quadrupole moment Q of +751 mb (Stone, IAEA, INDC(NDS)-0833, 2021).", "At Ir the calculation gives a contact hyperfine field of zero.", "By Löwdin's projections in the DFT code, Ir's d orbitals hold 7.84 electrons, and dxy + dx²−y² − (dxz + dyz)/2 − dz² is −0.31, with z along the axis of Vzz. These counts move charge from anions to cations, so they compare only between sites with like neighbours, and to about 0.03 electron. A positive imbalance makes Vzz more positive, but uneven p orbitals, which aren't counted, often outweigh it.", "The isomer shift is against Ir metal, from the density at the nucleus by a straight line that is fitted to the measured shifts of 7 sites. So few sites make the known error itself unsure, and five of them are complex ions, which we calculated in salts of our own choice."]}, "run_times": {"this_property": ["r²SCAN single point with electric field gradients (22 atoms, 800 k-points, spin-polarised): 2.9 min on 16 vCPUs (Intel Xeon).", "r²SCAN single point with electric field gradients on a coarser k-mesh as a check (22 atoms, 375 k-points, spin-polarised): 87 s on 16 vCPUs (Intel Xeon).", "r²SCAN single point (22 atoms, 384 k-points, spin-polarised): 58 s on 16 vCPUs (Intel Xeon).", "Together these used 85 vCPU-minutes."]}}